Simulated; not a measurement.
{"series": "added S (1/4 for each (1×1) cell), on bare bcc (110) faces of the class: metal", "what_changes": "the material, and with it the slab's cell and thickness", "about": "These values are gathered from the members' own records, and the series may have further members that aren't given here. A pair of members is compared in the methods that have both. The methods disagree on it if two put it in opposite orders, each by more than any stated margin, and it's otherwise too close to tell if one is within that margin. Signs are counted likewise. A percentage is null where the mean size is within the margin. Agreement between methods doesn't show that they're right.", "quantities": [{"quantity": "the mean energy of 1/2 S₂(g) → S(surface), in eV", "methods_and_checks": ["r²SCAN+rVV10, on the lowest structures that a search on learned potentials and DFT's relaxations found. A mean or a change counts from the starting surface. RPBE and rev-vdW-DF2 are single points on the r²SCAN+rVV10 structures and lattice, and of those only rev-vdW-DF2 has dispersion. The cell keeps the untreated lattice, so a modified layer can be strained. Energies have no zero-point, thermal or spin–orbit terms, and none is a barrier. Against measurements, r²SCAN+rVV10 overbound atoms on metals by a mean 12% of their bonds (28% for halogens), where RPBE erred by 5%, and its shifts of levels were off by 38%. Both missed our marks."], "members": [{"member": "bare Mo(110), at 3.6 per nm²", "note": "The added atoms lie on the surface, and break none of its back bonds.", "r²SCAN+rVV10": -4.13, "RPBE": -3.41, "rev-vdW-DF2": -3.89}, {"member": "bare Nb(110), at 3.3 per nm²", "note": "The added atoms lie on the surface, and break none of its back bonds.", "r²SCAN+rVV10": -4.44, "RPBE": -3.7, "rev-vdW-DF2": -4.15}, {"member": "bare W(110), at 3.5 per nm²", "note": "The added atoms lie on the surface, and break none of its back bonds.", "r²SCAN+rVV10": -4.2, "RPBE": -3.45, "rev-vdW-DF2": -3.93}], "agreement": {"margin": 0.03, "all methods": {"on_each_member's_sign": {"agree": 3, "disagree": 0}, "on_each_pair's_order": {"agree": 3, "disagree": 0}}, "RPBE against r²SCAN+rVV10": {"on_each_member's_sign": {"agree": 3, "disagree": 0}, "on_each_pair's_order": {"agree": 3, "disagree": 0}, "mean_difference": 0.737, "mean_absolute_difference_as_percent_of_the_mean_size": 17.3, "mean_absolute_difference_in_changes_between_members_as_percent_of_their_mean_size": 9.7}, "rev-vdW-DF2 against r²SCAN+rVV10": {"on_each_member's_sign": {"agree": 3, "disagree": 0}, "on_each_pair's_order": {"agree": 3, "disagree": 0}, "mean_difference": 0.267, "mean_absolute_difference_as_percent_of_the_mean_size": 6.3, "mean_absolute_difference_in_changes_between_members_as_percent_of_their_mean_size": 16.1}}}, {"quantity": "the change of the work function, in eV", "methods_and_checks": ["r²SCAN+rVV10, on the lowest structures that a search on learned potentials and DFT's relaxations found. A mean or a change counts from the starting surface. RPBE and rev-vdW-DF2 are single points on the r²SCAN+rVV10 structures and lattice, and of those only rev-vdW-DF2 has dispersion. The cell keeps the untreated lattice, so a modified layer can be strained. Energies have no zero-point, thermal or spin–orbit terms, and none is a barrier. Against measurements, r²SCAN+rVV10 overbound atoms on metals by a mean 12% of their bonds (28% for halogens), where RPBE erred by 5%, and its shifts of levels were off by 38%. Both missed our marks."], "members": [{"member": "bare Mo(110), at 3.6 per nm²", "r²SCAN+rVV10": 0.26, "RPBE": 0.32, "rev-vdW-DF2": 0.25}, {"member": "bare Nb(110), at 3.3 per nm²", "r²SCAN+rVV10": 0.26, "RPBE": 0.33, "rev-vdW-DF2": 0.32}, {"member": "bare W(110), at 3.5 per nm²", "r²SCAN+rVV10": -0.09, "RPBE": -0.04, "rev-vdW-DF2": -0.08}], "agreement": {"margin": 0.03, "all methods": {"on_each_member's_sign": {"agree": 3, "disagree": 0}, "on_each_pair's_order": {"agree": 2, "disagree": 0, "too_close_to_tell": 1}}, "RPBE against r²SCAN+rVV10": {"on_each_member's_sign": {"agree": 3, "disagree": 0}, "on_each_pair's_order": {"agree": 2, "disagree": 0, "too_close_to_tell": 1}, "mean_difference": 0.06, "mean_absolute_difference_as_percent_of_the_mean_size": 29.5, "mean_absolute_difference_in_changes_between_members_as_percent_of_their_mean_size": 5.7}, "rev-vdW-DF2 against r²SCAN+rVV10": {"on_each_member's_sign": {"agree": 3, "disagree": 0}, "on_each_pair's_order": {"agree": 2, "disagree": 0, "too_close_to_tell": 1}, "mean_difference": 0.02, "mean_absolute_difference_as_percent_of_the_mean_size": 13.1, "mean_absolute_difference_in_changes_between_members_as_percent_of_their_mean_size": 20.0}}}]}